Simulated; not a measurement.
{"formula": "Sc6AgAl5", "space_group": "Cmmm", "property": "Bader charges", "method": {"name": "r²SCAN, with Bader's analysis of the density", "program": "our DFT code", "known_error": "In our tests on over 100 crystals, our DFT code's and VASP's mean charges of an element differed by 0.01 e in the median, and by about 0.3 e at most, in perchlorates, where our DFT code's match a calculation with all the electrons."}, "notes": ["A Bader charge is not an oxidation state: in a salt it's usually smaller, and in an alloy it also counts how the atoms share the space.", "Our own script averages the atoms' charges, and gives any maximum of the density on a bond between two like atoms of a non-metal or metalloid to those atoms.", "Electrons between the atoms, as in an electride, count as an atom's unless the density has a maximum there."], "structure": {"cell": {"a": 4.779, "b": 14.352, "c": 6.816}, "sites": [["Sc", "4k", 0, 0, 0.2506], ["Sc", "8n", 0, 0.3338, 0.25], ["Ag", "2b", 0.5, 0, 0], ["Al", "2c", 0.5, 0, 0.5], ["Al", "4i", 0, 0.1658, 0], ["Al", "4j", 0, 0.1674, 0.5]], "relaxed_in": "r²SCAN", "starting_structure": "a calculated one from the Alexandria database"}, "values": {"mean_charges_e": {"Sc": 1.35, "Ag": -1.42, "Al": -1.33}, "mean_basin_volumes_Å3": {"Sc": 12.6, "Ag": 26.0, "Al": 26.5}}, "ground_state": {"method": "r²SCAN", "program": "our DFT code", "energy_above_hull_meV_per_atom": 9, "magnetic_order": "none"}, "run_times": {"this_property": ["Our DFT code, r²SCAN single point with Bader charges (12 atoms, 384 k-points): 11 s on 16 vCPUs (AMD EPYC)."]}}